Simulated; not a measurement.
{"formula": "La2TaRh3Ge4", "space_group": "P-4m2", "property": "optical response and colour of a metal", "method": {"name": "r²SCAN", "program": "dft", "known_error": "In our tests on 21 metals, its reflectance near 633 nm missed the measured one by 4 percentage points in the median, but by 19 to 28 in copper, TiN and AuAl₂, and in an earlier test by 38 in VN."}, "notes": ["The spectrum is that of independent particles, without local fields or spin–orbit coupling. The free electrons' damping isn't calculated, but taken as 0.1 eV. The transitions between bands are smeared by 0.1 eV, and their lifetimes, which would smooth peaks and dips, are left out.", "A reflectance is a flat surface's at normal incidence, and the colour is that of its mirror reflection in daylight. They and ε are means over polarisations. The film is free-standing and has that mean ε, and the sunlight is AM1.5G. The sphere is far smaller than the wavelength, and a value for a range is a mean over photon energy.", "r²SCAN misplaces the f levels of La, so the transitions from or to them are unreliable.", "The lowest plasmon is taken as the first energy at which ε₁ rises through zero with an ε₂ under 2, or under 5 if that zero is sharp. The strongest peak of energy loss can lie far higher. Over 8 eV ε₁ often grazes zero, so the plasmon can be many eV wide, and another zero could have counted. Its energy hasn't been tested against measurement."], "structure": {"cell": {"a": 4.224, "c": 10.787}, "sites": [["La", "2g", 0, 0.5, 0.2618], ["Ta", "1a", 0, 0, 0], ["Rh", "1b", 0.5, 0.5, 0], ["Rh", "2g", 0, 0.5, 0.6203], ["Ge", "1c", 0.5, 0.5, 0.5], ["Ge", "1d", 0, 0, 0.5], ["Ge", "2g", 0, 0.5, 0.855]], "relaxed_in": "r²SCAN", "starting_structure": "a calculated one from the Alexandria database"}, "values": {"unscreened_plasma_energy_of_free_electrons_eV": 3.35, "least_unscreened_plasma_energy_over_polarisations_eV": 1.97, "polarisation_of_plasmon_and_onset": "across c", "lowest_plasmon_eV": 15.7, "interband_onset_eV": null, "reflectance_percent": {"450 nm": 46, "550 nm": 48, "633 nm": 50, "650 nm": 51}, "permittivity_at_633_nm": {"ε1": -0.46, "ε2": 16}, "interband_ε2": {"0.5 eV": 46, "0.75 eV": 33, "1 eV": 27, "1.25 eV": 28, "1.5 eV": 25, "2 eV": 15, "3 eV": 11, "5 eV": 9.0}, "plasmonic_quality_−ε1/ε2_at_633_nm": 0.03, "colour_CIELAB": {"L*": 75, "a*": 1, "b*": 3, "C*": 3}, "sunlight_absorbed_by_an_opaque_piece_percent": 45, "daylight_through_a_10_nm_film_percent": 30, "width_of_hyperbolic_range_eV": 0.0, "absorption_of_a_small_sphere_in_water_um2_per_um3": {"400 to 700 nm": 17, "700 to 1350 nm": 5.7}, "mean_interband_ε2_from_800_to_2500_nm": 30}, "ground_state": {"method": "r²SCAN", "program": "dft", "energy_above_hull_meV_per_atom": 95, "magnetic_order": "none"}, "notes_on_the_results": {"notes": ["The free electrons' plasma energy is 3.35 eV (3.9 across c and 2.0 along c). The plasmon is given for light polarised across c, where the crystal conducts best. That polarisation's ε₁ first rises through zero at 1.92 eV, but with an ε₂ of 15 that is too damped to count as a plasmon. The lowest zero that is sharp, or has little loss, is the plasmon at 15.70 eV.", "For light polarised across c, the ε₂ of the transitions between bands is already over 1 at 0.3 eV, the lowest energy that is looked at, so no onset is given. A clear window, in which it stays under 1 just above the plasmon, is looked for only where the plasmon lies under 5 eV.", "At 633 nm, by axis, ε is 0.59 + 15i across c and −2.6 + 17i along c. Depending on the polarisation, it reflects 48% across c and 54% along c, a contrast of 6 points.", "The absorption of a small sphere of it in water has no strong, clear peak between 0.5 and 5 eV, but rises to 51 μm² per μm³ by 5 eV. The sphere's plasmon needs ε₁ near −3.5 and a small ε₂.", "From 0.53 eV to 1.69 eV, ε₁ is negative for one polarisation and positive for another, and that is the widest of several such stretches. But to count as hyperbolic it has to be larger in size than ε₂ in both, and no such range is 0.05 eV wide. Within that stretch it comes nearest at 0.93 eV, where ε is −11 + 32i across c and 11 + 29i along c."]}, "run_times": {"this_property": ["r²SCAN single point with independent-particle optics (10 atoms, 300 k-points, 75-point k-mesh for the optics, 173 bands, k·p interpolation between the k-points): 64 s on 4 vCPUs (AMD EPYC)."]}}